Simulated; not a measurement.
{"series": "elimination from an adsorbed fragment, as the reaction changes (crystal: 4H-SiC; face: (0001) with bilayer steps; cover of the other sites: H; site: two neighbouring atoms of a step's edge)", "what_changes": "the reaction", "about": "These values are gathered from the members' own records, and the series may have further members that aren't given here. A pair of members is compared in the methods that have both. The methods disagree on it if two put it in opposite orders, each by more than any stated margin, and it's otherwise too close to tell if one is within that margin. Signs are counted likewise. A percentage is null where the mean size is within the margin. Agreement between methods doesn't show that they're right.", "quantities": [{"quantity": "the barrier from the lowest earlier minimum on the surface to the saddle, in eV", "methods_and_checks": [{"for": ["CH₃* + H* → CH₂* + H₂(g), at two neighbouring atoms of a step's edge (C–CH₃ and C–H)"], "about": "Plane-wave PAW DFT on slabs in the DFT code, with no zero-point terms. A learned potential proposed the structures, r²SCAN+rVV10 converged them, and any other method is a single point on those. This sort of step hasn't been checked against measurements. Where 17 of our saddles' energies from the gas were set against experiments, mostly for small molecules on silicon and metals, r²SCAN+rVV10 was off by 0.38 eV on average (70% of their mean size), and too low in 16. On the same structures the error was 0.30 eV (55%) in rev-vdW-DF2, 0.28 eV (51%) in RPBE. RPBE has no dispersion term, so can put a state that dispersion binds, as it does a large adsorbed molecule, far too high. The methods' agreement is therefore also counted without it. A value “on a cluster” is a hybrid's on the slab, corrected to the named method on a cluster that is cut from it, and so isn't independent of that hybrid's."}, {"for": ["SiH₂Cl* + H* → SiH₂* + HCl(g), at two neighbouring atoms of a step's edge (C–SiH₂Cl and C–H)", "SiH₃* + H* → SiH₂* + H₂(g), at two neighbouring atoms of a step's edge (C–SiH₃ and C–H)"], "about": "Plane-wave PAW DFT on slabs in the DFT code, with no zero-point terms. A learned potential proposed the structures, r²SCAN+rVV10 converged them, and any other method is a single point on those. This sort of step hasn't been checked against measurements. Where 17 of our saddles' energies from the gas were set against experiments, mostly for small molecules on silicon and metals, r²SCAN+rVV10 was off by 0.38 eV on average (70% of their mean size), and too low in 16. On the same structures the error was 0.30 eV (55%) in rev-vdW-DF2, 0.28 eV (51%) in RPBE. RPBE has no dispersion term, so can put a state that dispersion binds, as it does a large adsorbed molecule, far too high. The methods' agreement is therefore also counted without it."}], "members": [{"member": "CH₃* + H* → CH₂* + H₂(g), at two neighbouring atoms of a step's edge (C–CH₃ and C–H)", "note": "Its own record lists a doubt. Its saddle is very loose, or another motion's.", "r²SCAN+rVV10": 4.12, "HSE06-D3(BJ)": 4.35, "rev-vdW-DF2": 3.86, "RPBE": 3.89, "ωB97M-V on a cluster": 4.53}, {"member": "SiH₂Cl* + H* → SiH₂* + HCl(g), at two neighbouring atoms of a step's edge (C–SiH₂Cl and C–H)", "note": "Only a part of the step has a saddle."}, {"member": "SiH₃* + H* → SiH₂* + H₂(g), at two neighbouring atoms of a step's edge (C–SiH₃ and C–H)", "r²SCAN+rVV10": 3.47, "HSE06-D3(BJ)": 3.51, "rev-vdW-DF2": 3.29, "RPBE": 3.26, "ωB97M-V": 3.61}], "agreement": {"margin": 0.03, "all methods but RPBE and ωB97M-V on a cluster": {"on_each_member's_sign": {"agree": 2, "disagree": 0}, "on_each_pair's_order": {"agree": 1, "disagree": 0}}, "all methods": {"on_each_member's_sign": {"agree": 2, "disagree": 0}, "on_each_pair's_order": {"agree": 1, "disagree": 0}}, "HSE06-D3(BJ) against r²SCAN+rVV10": {"on_each_member's_sign": {"agree": 2, "disagree": 0}, "on_each_pair's_order": {"agree": 1, "disagree": 0}, "mean_difference": 0.135, "mean_absolute_difference_as_percent_of_the_mean_size": 3.6, "mean_absolute_difference_in_changes_between_members_as_percent_of_their_mean_size": 29.2}, "rev-vdW-DF2 against r²SCAN+rVV10": {"on_each_member's_sign": {"agree": 2, "disagree": 0}, "on_each_pair's_order": {"agree": 1, "disagree": 0}, "mean_difference": -0.22, "mean_absolute_difference_as_percent_of_the_mean_size": 5.8, "mean_absolute_difference_in_changes_between_members_as_percent_of_their_mean_size": 12.3}, "RPBE against r²SCAN+rVV10": {"on_each_member's_sign": {"agree": 2, "disagree": 0}, "on_each_pair's_order": {"agree": 1, "disagree": 0}, "mean_difference": -0.22, "mean_absolute_difference_as_percent_of_the_mean_size": 5.8, "mean_absolute_difference_in_changes_between_members_as_percent_of_their_mean_size": 3.1}}}, {"quantity": "the largest rise on the whole way from the reactants to the products, any desorption included, in eV", "methods_and_checks": [{"for": ["CH₃* + H* → CH₂* + H₂(g), at two neighbouring atoms of a step's edge (C–CH₃ and C–H)"], "about": "Plane-wave PAW DFT on slabs in the DFT code, with no zero-point terms. A learned potential proposed the structures, r²SCAN+rVV10 converged them, and any other method is a single point on those. This sort of step hasn't been checked against measurements. Where 17 of our saddles' energies from the gas were set against experiments, mostly for small molecules on silicon and metals, r²SCAN+rVV10 was off by 0.38 eV on average (70% of their mean size), and too low in 16. On the same structures the error was 0.30 eV (55%) in rev-vdW-DF2, 0.28 eV (51%) in RPBE. RPBE has no dispersion term, so can put a state that dispersion binds, as it does a large adsorbed molecule, far too high. The methods' agreement is therefore also counted without it. A value “on a cluster” is a hybrid's on the slab, corrected to the named method on a cluster that is cut from it, and so isn't independent of that hybrid's."}, {"for": ["SiH₂Cl* + H* → SiH₂* + HCl(g), at two neighbouring atoms of a step's edge (C–SiH₂Cl and C–H)", "SiH₃* + H* → SiH₂* + H₂(g), at two neighbouring atoms of a step's edge (C–SiH₃ and C–H)"], "about": "Plane-wave PAW DFT on slabs in the DFT code, with no zero-point terms. A learned potential proposed the structures, r²SCAN+rVV10 converged them, and any other method is a single point on those. This sort of step hasn't been checked against measurements. Where 17 of our saddles' energies from the gas were set against experiments, mostly for small molecules on silicon and metals, r²SCAN+rVV10 was off by 0.38 eV on average (70% of their mean size), and too low in 16. On the same structures the error was 0.30 eV (55%) in rev-vdW-DF2, 0.28 eV (51%) in RPBE. RPBE has no dispersion term, so can put a state that dispersion binds, as it does a large adsorbed molecule, far too high. The methods' agreement is therefore also counted without it."}], "members": [{"member": "CH₃* + H* → CH₂* + H₂(g), at two neighbouring atoms of a step's edge (C–CH₃ and C–H)", "note": "Its own record lists a doubt. Its saddle is very loose, or another motion's.", "r²SCAN+rVV10": 4.12, "HSE06-D3(BJ)": 4.35, "rev-vdW-DF2": 3.86, "RPBE": 3.89, "ωB97M-V on a cluster": 4.53}, {"member": "SiH₂Cl* + H* → SiH₂* + HCl(g), at two neighbouring atoms of a step's edge (C–SiH₂Cl and C–H)", "note": "Its own record lists a doubt. One of its bonds parts where no saddle was located, so its value may be too low.", "r²SCAN+rVV10": 3.42, "HSE06-D3(BJ)": 3.42, "rev-vdW-DF2": 3.19, "RPBE": 3.13, "ωB97M-V": 3.65}, {"member": "SiH₃* + H* → SiH₂* + H₂(g), at two neighbouring atoms of a step's edge (C–SiH₃ and C–H)", "r²SCAN+rVV10": 3.47, "HSE06-D3(BJ)": 3.51, "rev-vdW-DF2": 3.29, "RPBE": 3.26, "ωB97M-V": 3.61}], "agreement": {"margin": 0.03, "all methods but RPBE and ωB97M-V on a cluster": {"on_each_member's_sign": {"agree": 3, "disagree": 0}, "on_each_pair's_order": {"agree": 2, "disagree": 1}}, "all methods": {"on_each_member's_sign": {"agree": 3, "disagree": 0}, "on_each_pair's_order": {"agree": 2, "disagree": 1}}, "HSE06-D3(BJ) against r²SCAN+rVV10": {"on_each_member's_sign": {"agree": 3, "disagree": 0}, "on_each_pair's_order": {"agree": 3, "disagree": 0}, "mean_difference": 0.09, "mean_absolute_difference_as_percent_of_the_mean_size": 2.5, "mean_absolute_difference_in_changes_between_members_as_percent_of_their_mean_size": 32.9}, "rev-vdW-DF2 against r²SCAN+rVV10": {"on_each_member's_sign": {"agree": 3, "disagree": 0}, "on_each_pair's_order": {"agree": 3, "disagree": 0}, "mean_difference": -0.223, "mean_absolute_difference_as_percent_of_the_mean_size": 6.1, "mean_absolute_difference_in_changes_between_members_as_percent_of_their_mean_size": 11.4}, "ωB97M-V against r²SCAN+rVV10": {"on_each_member's_sign": {"agree": 2, "disagree": 0}, "on_each_pair's_order": {"agree": 0, "disagree": 1}, "mean_difference": 0.185, "mean_absolute_difference_as_percent_of_the_mean_size": 5.4, "mean_absolute_difference_in_changes_between_members_as_percent_of_their_mean_size": 180.0}, "RPBE against r²SCAN+rVV10": {"on_each_member's_sign": {"agree": 3, "disagree": 0}, "on_each_pair's_order": {"agree": 3, "disagree": 0}, "mean_difference": -0.243, "mean_absolute_difference_as_percent_of_the_mean_size": 6.6, "mean_absolute_difference_in_changes_between_members_as_percent_of_their_mean_size": 11.4}}}, {"quantity": "the reaction energy, in eV", "methods_and_checks": [{"for": ["CH₃* + H* → CH₂* + H₂(g), at two neighbouring atoms of a step's edge (C–CH₃ and C–H)"], "about": "Plane-wave PAW DFT on slabs in the DFT code, with no zero-point terms. A learned potential proposed the structures, r²SCAN+rVV10 converged them, and any other method is a single point on those. This sort of step hasn't been checked against measurements. Where 17 of our saddles' energies from the gas were set against experiments, mostly for small molecules on silicon and metals, r²SCAN+rVV10 was off by 0.38 eV on average (70% of their mean size), and too low in 16. On the same structures the error was 0.30 eV (55%) in rev-vdW-DF2, 0.28 eV (51%) in RPBE. RPBE has no dispersion term, so can put a state that dispersion binds, as it does a large adsorbed molecule, far too high. The methods' agreement is therefore also counted without it. A value “on a cluster” is a hybrid's on the slab, corrected to the named method on a cluster that is cut from it, and so isn't independent of that hybrid's."}, {"for": ["SiH₂Cl* + H* → SiH₂* + HCl(g), at two neighbouring atoms of a step's edge (C–SiH₂Cl and C–H)", "SiH₃* + H* → SiH₂* + H₂(g), at two neighbouring atoms of a step's edge (C–SiH₃ and C–H)"], "about": "Plane-wave PAW DFT on slabs in the DFT code, with no zero-point terms. A learned potential proposed the structures, r²SCAN+rVV10 converged them, and any other method is a single point on those. This sort of step hasn't been checked against measurements. Where 17 of our saddles' energies from the gas were set against experiments, mostly for small molecules on silicon and metals, r²SCAN+rVV10 was off by 0.38 eV on average (70% of their mean size), and too low in 16. On the same structures the error was 0.30 eV (55%) in rev-vdW-DF2, 0.28 eV (51%) in RPBE. RPBE has no dispersion term, so can put a state that dispersion binds, as it does a large adsorbed molecule, far too high. The methods' agreement is therefore also counted without it."}], "members": [{"member": "CH₃* + H* → CH₂* + H₂(g), at two neighbouring atoms of a step's edge (C–CH₃ and C–H)", "note": "Its own record lists a doubt.", "r²SCAN+rVV10": 3.92, "CCSD(T) on a cluster": 4.06, "HSE06-D3(BJ)": 4.13, "rev-vdW-DF2": 3.7, "RPBE": 3.51, "ωB97M-V on a cluster": 4.1}, {"member": "SiH₂Cl* + H* → SiH₂* + HCl(g), at two neighbouring atoms of a step's edge (C–SiH₂Cl and C–H)", "note": "Its own record lists a doubt.", "r²SCAN+rVV10": 3.32, "HSE06-D3(BJ)": 3.31, "rev-vdW-DF2": 3.1, "RPBE": 2.61, "ωB97M-V": 3.38}, {"member": "SiH₃* + H* → SiH₂* + H₂(g), at two neighbouring atoms of a step's edge (C–SiH₃ and C–H)", "r²SCAN+rVV10": 2.44, "HSE06-D3(BJ)": 2.47, "rev-vdW-DF2": 2.26, "RPBE": 2.02, "ωB97M-V": 2.53}], "agreement": {"margin": 0.03, "all methods but CCSD(T) on a cluster and RPBE and ωB97M-V on a cluster": {"on_each_member's_sign": {"agree": 3, "disagree": 0}, "on_each_pair's_order": {"agree": 3, "disagree": 0}}, "all methods": {"on_each_member's_sign": {"agree": 3, "disagree": 0}, "on_each_pair's_order": {"agree": 3, "disagree": 0}}, "HSE06-D3(BJ) against r²SCAN+rVV10": {"on_each_member's_sign": {"agree": 3, "disagree": 0}, "on_each_pair's_order": {"agree": 3, "disagree": 0}, "mean_difference": 0.0767, "mean_absolute_difference_as_percent_of_the_mean_size": 2.6, "mean_absolute_difference_in_changes_between_members_as_percent_of_their_mean_size": 14.9}, "rev-vdW-DF2 against r²SCAN+rVV10": {"on_each_member's_sign": {"agree": 3, "disagree": 0}, "on_each_pair's_order": {"agree": 3, "disagree": 0}, "mean_difference": -0.207, "mean_absolute_difference_as_percent_of_the_mean_size": 6.4, "mean_absolute_difference_in_changes_between_members_as_percent_of_their_mean_size": 2.7}, "ωB97M-V against r²SCAN+rVV10": {"on_each_member's_sign": {"agree": 2, "disagree": 0}, "on_each_pair's_order": {"agree": 1, "disagree": 0}, "mean_difference": 0.075, "mean_absolute_difference_as_percent_of_the_mean_size": 2.6, "mean_absolute_difference_in_changes_between_members_as_percent_of_their_mean_size": 3.4}, "RPBE against r²SCAN+rVV10": {"on_each_member's_sign": {"agree": 3, "disagree": 0}, "on_each_pair's_order": {"agree": 3, "disagree": 0}, "mean_difference": -0.513, "mean_absolute_difference_as_percent_of_the_mean_size": 15.9, "mean_absolute_difference_in_changes_between_members_as_percent_of_their_mean_size": 20.3}}}]}